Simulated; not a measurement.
{"defect": "interstitial O", "place": "1.9 Å into the amorphous SiO₂ from interface 1, strained Si₀.₅Ge₀.₅(001) under SiO₂", "stack": "SiO₂ on strained Si₀.₅Ge₀.₅(001)", "series": ["interstitial O in a stack of SiO₂ on strained Si₀.₅Ge₀.₅(001), by its depth at interface 1, strained Si₀.₅Ge₀.₅(001) under SiO₂"], "model": "The clean cell has 208 atoms and is 10.9 × 10.9 Å in the plane. It repeats 18 Å of Si₀.₅Ge₀.₅ and 12 Å of amorphous SiO₂, with no vacuum. In the plane the Si₀.₅Ge₀.₅ has r²SCAN's lattice constant of Si (a = 5.444 Å). The alloy is ordered, but its atoms that bond to the film's anions are all Si, and so are those that bear H. Its band edges are those of a 16-atom cell, which in r²SCAN lay within 0.06 eV (about 10% of the gap) of the mean of six random 64-atom ones. The film is one small, fully bonded network of about 2.2 g/cm³, which stands in for the glass. The channel's atoms with one, two and three bonds to O number 2, 5 and 2 at interface 1, and 2, 5 and 0 at interface 2. The cell has the bonds of a model of SiO₂ on Si(001). That is one of 48 networks that were annealed by switching bonds under a model of springs, with six H atoms on chosen sorts of site. The learned potential PET-MAD relaxed the lowest, and r²SCAN chose among eight for a low energy, a clean gap, a small field in the channel and a usual density. The cell was aged until 47 anneals and pushes with PET-MAD proposed nothing that r²SCAN put 0.01 eV lower. r²SCAN then relaxed its atoms and its period. A real interface has many local structures, and this is only one. The disorder of so small a cell leaves a built-in field of about 0.5 V/nm in the film, in HSE06, which shifts its levels with depth.", "method": "Plane-wave PAW DFT in our DFT code, with waves that fade out about a cutoff of 510 eV and end at 561, the one k-point (¼, ¼, ¼) and 0.01 eV of Gaussian smearing. The meta-GGA r²SCAN and the screened hybrid HSE06 each relaxed all the atoms, at a fixed lattice. The learned potential PET-MAD, which knows no charge, relaxed 124 starts near this site and proposed 16 forms. Rough neutral single points, and then the relaxed states' orbitals, suggested which charges could be stable with the Fermi level between about -1.6 and 2.5 eV on HSE06's scale below. No charge past ±4 was tried, nor past ±2 in a cell that differs from the clean one only by an O atom or an added H. r²SCAN relaxed the likeliest forms, and some that were built by rule, with the charge +1 or 0. In each charge that it held, it also relaxed any new form among the lowest two that another learned potential found from those forms and 32 or more distortions. That search had two rounds, whose starts and forms are counted together, repeats included. The second had more and other distortions, and handed up to twice as many forms to r²SCAN. HSE06 relaxed the lowest of them and further starts, with the charge +1 or 0. Each charge's lowest state was then solved again, in every functional, with a free spin and a search for lower electronic states. A charge counts only if it stays at the defect. Its periodic images are removed by this study's own solution of Komsa and Pasquarello's model, with a Gaussian charge and a fitted dipole between layers of calculated permittivity, lined up at the far atoms. As a check, HSE06 relaxed each state again in a cell of twice the area, without that search. A layer's band edges are calculated apart, in the same functional on a k-mesh, and lined up by the potential at its inner atoms. They are the bulk material's, and lack a thin layer's confinement, though a monolayer's are those of the lone sheet. A crystal's have r²SCAN's shift from spin–orbit coupling, which nothing else has, and a glass's lie in the tails of its bands. No energy has vibrations or temperature.", "known_errors": "Against 10 measured levels of dangling bonds at Si and SiC under SiO₂, HSE06 was 0.58 eV off on average (28% of the gap). That failed our check, as it did no better between like cases than predicting no change. On Si its +1/0 levels were on average 0.31 eV too low (28%), and its 0/−1 levels 0.13 eV too high (12%). On SiC those of a C adatom over a second-layer C, which may not be the measured centre, were 2.01 eV too high (62%). Against 46 measured levels of main-group defects in bulk crystals, placed in the middle of such stacks' channels, HSE06 gave a value for 43, and was 0.13 eV off on average (7% of the gap). That missed our marks, but beat predicting no change between like cases. Against 24 measured levels of transition metals placed likewise, HSE06 was 0.18 eV off on average (13% of the gap). That passed our check. Against 9 measured levels in insulators, which are less surely assigned, HSE06 gave a value for 7, and was 0.54 eV off on average (8% of the insulator's calculated gap), mostly too low. That missed our marks, but beat predicting no change between like cases. Against 36 measured valence offsets at insulators, HSE06 was 0.73 eV off on average (36% of their size), mostly too low. That missed our marks, but beat predicting no change between like cases. HSE06's isotropic hyperfine couplings were a median of 22% from 9 measured ones. That missed our marks, but beat predicting no change between like cases. This stack's HSE06 barrier for electrons from Si₀.₅Ge₀.₅ into amorphous SiO₂, as a mean over its interfaces, is 0.70 eV (23%) under one laboratory's measurement. A 4×4 k-mesh moved r²SCAN's formation energies of seven defects by up to 0.03 eV (about 1%) in a stack on Si that is 12 Å wide, and a Si vacancy's by 0.18 eV (about 5%) in one of 11 Å. The search for forms had one round unless the method says two, and it can miss a lower one, above all in a glass. After one round, a harder search put some charge over 0.1 eV lower in r²SCAN in 18 of 70 random defects, by 0.55 eV on average (19% of those formation energies) and up to 1.3. After two, a third round did so in 8 of 50 others, by 0.47 eV on average (23% of those formation energies) and up to 1.0. A state with fewer than two unpaired electrons had our DFT code's light search for lower electronic states, and its standard one lowered none of 180 such states. In 139 defects, VASP's r²SCAN levels on the same structures differed by 0.02 eV on average (0.8% of the first layer's HSE06 gap).", "notes": ["None of the other charges that were tried gave HSE06 a deep level in that range. This cell can't show a shallow level.", "The defect may have further levels in its own layer's wider gap, since a charge whose orbital lies in the bands of Si₀.₅Ge₀.₅ can't be kept on it here."], "conventions": "Edges, levels and orbitals count from each functional's own valence edge of Si₀.₅Ge₀.₅, where that layer comes nearest to the defect. A formation energy has the Fermi level there, and exchanges atoms with O₂ molecules. Atoms keep their numbers in the clean stack. The near atoms' places count from the defect's centre, with z across the layers. Each is at its periodic image nearest that, so a bond may cross the cell's edge. An IAO charge is an atom's charge in our DFT code's intrinsic atomic orbitals.", "band_edges_eV": {"HSE06": {"Si₀.₅Ge₀.₅": {"valence": 0.0, "conduction": 0.74}, "amorphous SiO₂": {"valence": -4.11, "conduction": 3.37}}, "HISS": {"Si₀.₅Ge₀.₅": {"valence": 0.0, "conduction": 0.98}, "amorphous SiO₂": {"valence": -4.65, "conduction": 3.9}}, "TASK": {"Si₀.₅Ge₀.₅": {"valence": 0.0, "conduction": 0.72}, "amorphous SiO₂": {"valence": -3.91, "conduction": 4.58}}, "r²SCAN": {"Si₀.₅Ge₀.₅": {"valence": 0.0, "conduction": 0.42}, "amorphous SiO₂": {"valence": -3.49, "conduction": 2.87}}, "G₀W₀ from HSE06, in the bulk crystal, on HSE06's scale, with no like correction to the defect's levels": {"known_error": "G₀W₀'s edges aren't shown to be better than the hybrids'. It has no vertex terms or vibrations, its gap of Si is 1.41 eV, or 26% over the 1.12 measured at room temperature, and a start from r²SCAN made seven crystals' gaps 6 to 15% narrower.", "Si₀.₅Ge₀.₅": {"valence": -0.55, "conduction": 0.43}}}, "lowest held charges as the Fermi level rises through the gap of Si₀.₅Ge₀.₅": {"HSE06": ["0"], "HISS": ["0"], "TASK": ["0"], "r²SCAN": ["0"]}, "charge_states": [{"charge": "0", "formation_energy_eV": {"HSE06": -4.4, "HISS": -4.82, "r²SCAN": -4.51}, "in_HSE06": {"net_spin_moment_mu_B": 0, "atoms": [{"atom": "O209", "bonds_angstrom": {"Si125": 1.614, "Si105": 1.614}, "bond_angles_degrees": [137.7], "iao_charge": -0.93}, {"atom": "Si100", "bonds_angstrom": {"H106": 1.486, "Si92": 2.302, "Ge93": 2.351, "Ge103": 2.404}, "bond_angles_degrees": [98.3, 105.0, 108.2, 108.4, 112.4, 123.0], "iao_charge": 0.14, "iao_charge_in_the_clean_stack": 0.06}, {"atom": "Si105", "bonds_angstrom": {"O209": 1.614, "O200": 1.633, "O174": 1.646, "Ge103": 2.319}, "bond_angles_degrees": [105.7, 106.0, 107.0, 112.5, 112.6, 112.6], "iao_charge": 1.44, "iao_charge_in_the_clean_stack": 1.06}, {"atom": "Ge103", "bonds_angstrom": {"Si105": 2.319, "Si96": 2.353, "Ge95": 2.402, "Si100": 2.404}, "bond_angles_degrees": [85.9, 102.1, 109.3, 111.8, 117.7, 128.4], "iao_charge": -0.19, "iao_charge_in_the_clean_stack": -0.24}, {"atom": "Si125", "bonds_angstrom": {"O209": 1.614, "O201": 1.615, "O191": 1.627, "O152": 1.638}, "bond_angles_degrees": [102.1, 104.6, 108.8, 113.2, 113.7, 114.0], "iao_charge": 1.84, "iao_charge_in_the_clean_stack": 1.51}], "new_bonds_angstrom": {"Si100–Ge103": 2.4, "Si105–O209": 1.61, "Si125–O209": 1.61}, "broken_bonds_angstrom": {"Si100–Si105": 3.22, "Ge103–Si125": 4.09}, "largest_move_of_a_host_atom_angstrom": {"within 5 Å": 1.39, "beyond": 0.52}, "included_correction_for_periodic_images_eV": 0.0, "near_atoms_angstrom": {"O209": [0.0, 0.0, 0.0], "Si125": [0.75, -1.42, 0.12], "Si105": [-1.29, 0.61, -0.76], "O191": [2.21, -1.1, -0.52], "O201": [0.81, -1.72, 1.71], "O200": [-2.59, -0.07, -0.03], "O174": [-1.35, 2.21, -0.39], "O152": [-0.05, -2.65, -0.61], "O198": [-1.69, -0.91, 2.3], "Si117": [-2.72, 0.1, 1.58], "O196": [2.36, 1.44, -1.51], "Si131": [3.13, 0.24, -0.72], "Si137": [-0.32, -1.56, 2.86], "Ge103": [-1.24, 0.22, -3.04], "O206": [-2.36, 1.65, 1.94], "Si135": [-1.71, 2.86, 1.06], "O179": [1.95, 2.3, 2.05], "Si96": [0.65, 0.95, -4.24], "H106": [-3.53, 2.08, -1.8], "Si100": [-3.04, 1.81, -3.18], "Ge95": [-1.85, -1.77, -4.23], "Ge93": [-1.84, 3.61, -4.08], "Si92": [-4.72, 0.71, -4.32]}}, "change of HSE06's formation energy in a cell of twice the area, eV": 0.08, "higher_forms_without_the_electronic_search": {"r²SCAN": [{"eV_higher": 0.92, "net_spin_moment_mu_B": 0, "new_bonds_angstrom": {"Ge103–O209": 1.82, "Si125–O209": 1.59}, "broken_bonds_angstrom": {"Ge103–Si125": 3.26}}, {"eV_higher": 1.0, "net_spin_moment_mu_B": 0, "new_bonds_angstrom": {"Si105–O209": 1.67, "Si125–O209": 1.67}, "broken_bonds_angstrom": {"Ge103–Si105": 3.62, "Ge103–Si125": 3.0}}, {"eV_higher": 1.41, "net_spin_moment_mu_B": 0, "new_bonds_angstrom": {"Ge103–O209": 2.19, "Si105–O209": 1.83, "Si125–O209": 1.64}, "broken_bonds_angstrom": {"Ge103–Si125": 3.4}}]}}], "to_add_to_HSE06's_formation_energies_eV": {"with O from amorphous SiO₂ that is in equilibrium with the element Si": 4.29}, "charges_tried_and_not_held": {"HSE06": {"+1": "a hole lay in the stack's own filled states, wholly or in part"}, "r²SCAN": {"+1": "a hole lay in the stack's own filled states, wholly or in part"}}, "agreement_of_the_functionals": {"formation_energies_of_one_sign": "1 of 1"}, "run_times": ["r²SCAN relaxation in our DFT code (208 atoms): 57 s on 16 vCPUs (AMD EPYC).", "search of the defect's forms with the learned potential PET-MAD, 2 runs (209 atoms): 318 to 644 s each on 16 vCPUs (AMD EPYC, Intel Xeon).", "r²SCAN single point with a search for lower states in our DFT code (208 atoms): 113 s on 16 vCPUs (AMD EPYC).", "r²SCAN rough single points on the proposed forms in our DFT code, 4 runs (209 atoms): 65 to 115 s each on 16 vCPUs (AMD EPYC, AMD EPYC 9755, Intel Xeon 6975P-C).", "r²SCAN relaxation in our DFT code, 7 runs (208 to 209 atoms): 12 to 20 s each on one H100.", "relaxations with a learned potential, and not DFT, 2 runs (209 atoms): 6 to 8 s each on one shared H100.", "r²SCAN single point with a search for lower states in our DFT code (209 atoms): 11 s on one H100.", "HSE06 relaxation in our DFT code (208 atoms): 292 s on 16 vCPUs (AMD EPYC).", "HSE06 single point with a search for lower states in our DFT code (208 atoms): 31 s on one H200.", "HSE06 relaxation in our DFT code, 3 runs (209 to 417 atoms): 21 to 39 s each on one H100.", "HSE06 single point with a search for lower states in our DFT code (209 atoms): 34 s on one H100.", "HISS single point with a search for lower states in our DFT code, 2 runs (208 to 209 atoms): 64 to 67 s each on one H100.", "TASK single point with a search for lower states in our DFT code (209 atoms): 13 s on one H100.", "TASK single point with a search for lower states in our DFT code (208 atoms): 99 s on 16 vCPUs (AMD EPYC).", "HSE06 relaxation in our DFT code (416 atoms): 37 s on one H200."]}